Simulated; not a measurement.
{"formula": "Bi4GeTe6S", "space_group": "P-3m1", "property": "band gap", "method": {"name": "HSE06, without phonons or spin–orbit coupling, but for the values that name the coupling", "program": "dft", "known_error": "In our tests on 56 compounds of Tl, Pb or Bi, HSE06 without spin–orbit coupling missed the measured gap by 0.5 eV on average, and was usually too wide."}, "notes": ["The change that spin–orbit coupling makes to the gap is from HSE06 made self-consistent with it.", "In our tests on 16 gaps under 4 eV, HSE06 with the coupling was 0.2 eV narrower than measured on average, and it can be 1 eV narrower in an ionic crystal."], "caution": "Some of these results are doubtful; see the notes after them.", "structure": {"cell": {"a": 4.302, "c": 24.113}, "sites": [["Bi", "2d", "1/3", "2/3", 0.1562], ["Bi", "2d", "1/3", "2/3", 0.4291], ["Ge", "1a", 0, 0, 0], ["Te", "2c", 0, 0, 0.229], ["Te", "2d", "1/3", "2/3", 0.6437], ["Te", "2d", "1/3", "2/3", 0.9312], ["S", "1b", 0, 0, 0.5]], "relaxed_in": "r²SCAN+rVV10", "starting_structure": "a calculated one, made by putting other elements into a structure from the Materials Project or the Crystallography Open Database and relaxing it with the learned potential PET-OMat"}, "values": {"band_gap_eV": 0.76, "gap_type": "direct", "valence_top_at": "A", "conduction_bottom_at": "A", "least_direct_gap_eV": 0.76, "band_gap_with_spin_orbit_eV": 0.0}, "ground_state": {"method": "r²SCAN+rVV10", "program": "dft", "energy_above_hull_meV_per_atom": 18, "band_gap_eV": 0.6, "band_gap_with_spin_orbit_eV": 0.0, "magnetic_order": "none"}, "notes_on_the_results": {"notes": ["With the coupling, any gap is under 0.05 eV."]}, "run_times": {"this_property": ["HSE06 single point with band energies, 2 runs (12 atoms): 25 s (25 k-points, bands at 6 k-points) and 79 s (98 k-points, bands at 5 k-points) on 16 vCPUs.", "HSE06+SOC single point with band energies, 6 runs (12 atoms, 25 k-points): from 2.7 min (bands at 4 k-points) to 5.9 min (bands at 5 k-points) on 16 vCPUs, summing to 27 min.", "Together these used 7.7 vCPU-hours."]}}